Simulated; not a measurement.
{"formula": "Y8Rh5C12", "space_group": "C2/m", "property": "vacancy", "of": {"defect": "Y vacancy", "site": ["Y", "4i", 0.4536, 0, 0.7057], "charge": 0}, "method": {"name": "r²SCAN supercell, relaxed in a fixed cell", "program": "dft", "known_error": "In 25 pure metals the vacancy's energy was 0.3 eV from the measured one on average and up to 1.1 eV off; no alloy or metallic compound was checked, and of magnetic compounds only two oxides, whose O vacancies were 0.3 and 0.9 eV too high."}, "notes": ["It is in a supercell of 100 atoms that repeats every 10.3 Å.", "In the compound the chemical potential of Y is at most its element's, and wherever it is lower, the vacancy costs less by as much.", "An element's sites are numbered in the order in which the structure lists them."], "values": {"formation_energy_with_its_atom_put_in_its_element_eV": 3.98, "the_same_with_no_atom_moved_eV": 4.35, "element_as": "hcp Y (space group P6_3/mmc, ferromagnetic in r²SCAN, unlike the real metal; the moments lower that metal by about 40 meV per Y atom)", "change_of_net_moment_muB": 0.0}, "structure": {"cell": {"a": 27.878, "b": 3.559, "c": 7.392, "beta": 93.52}, "sites": [["Y", "4i", 0.2937, 0, 0.8809], ["Y", "4i", 0.3004, 0, 0.391], ["Y", "4i", 0.4122, 0, 0.1713], ["Y", "4i", 0.4536, 0, 0.7057], ["Rh", "2a", 0, 0, 0], ["Rh", "4i", 0.1091, 0, 0.4876], ["Rh", "4i", 0.117, 0, 0.1262], ["C", "4i", 0.0231, 0, 0.7557], ["C", "4i", 0.0482, 0, 0.6143], ["C", "4i", 0.1591, 0, 0.8833], ["C", "4i", 0.168, 0, 0.3466], ["C", "4i", 0.2069, 0, 0.8704], ["C", "4i", 0.2158, 0, 0.3673]], "relaxed_in": "r²SCAN", "starting_structure": "a calculated one from the Materials Project"}, "ground_state": {"method": "r²SCAN", "program": "dft", "energy_above_hull_meV_per_atom": 0, "magnetic_order": "none"}, "notes_on_the_results": {"notes": ["Of the sites that DFT relaxed, the cheapest is Y4.", "Relaxing moves the nearest atoms: 4 C by 0.02 Å outwards on average; 6 Rh by between 0.08 Å inwards and 0.07 Å outwards.", "A learned potential (PET-OMat) gave DFT its first guesses, and found no other low minimum by pushing the atoms around this vacancy. Also relaxed: Y3, 0.13 eV higher (its largest move is Y's 0.46 Å); Y1, 0.45 eV higher (its largest move is C's 1.35 Å and its shortest new contact is C–Rh at 2.46 Å); Y2, 0.77 eV higher (its largest move is Y's 0.27 Å). Part of that comparison is only on the relaxation's coarser k-points."]}, "run_times": {"this_property": ["The learned potential PET-OMat, relaxations of a supercell with a vacancy (99 atoms, 4 defect positions): 3.4 min on 16 vCPUs (AMD EPYC).", "r²SCAN relaxation in a fixed cell, 7 runs (12 k-points): from 2.5 min (99 atoms, 7 steps) to 4.8 min (99 atoms, 11 steps) on 16 vCPUs (Intel Xeon), summing to 24 min.", "r²SCAN single point, 19 runs: from 63 s (99 atoms, 12 k-points) to 12 min (99 atoms, 108 k-points) on 16 vCPUs (Intel Xeon), summing to 66 min.", "r²SCAN single point (25 atoms, 48 k-points): 32 s on 4 vCPUs (Intel Xeon).", "Together these used 25 vCPU-hours.", "Its runs, timed or not, include those on the perfect crystal, but not any shared ones behind its element's energy."]}}